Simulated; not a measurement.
{"formula": "Dy2O2S", "space_group": "P-3m1", "property": "pair of antisites", "of": {"defect": "O and S on each other's sites", "charge": 0}, "method": {"name": "r²SCAN supercell, relaxed in a fixed cell", "program": "our DFT code", "known_error": "It wasn't checked against measurement; in our tests larger cells changed it by up to 0.52 eV, and may change it by more where the two atoms aren't neighbours or leave their sites."}, "notes": ["Two nearby atoms of unlike elements, from among O and S, were exchanged in a supercell of 60 atoms that repeats every 10.0 Å, and all atoms were relaxed in the fixed cell.", "Only the neutral defect was calculated, though in a crystal with a gap a charged one may cost less.", "The remaining notes are on the crystal's structure and ground state.", "Dy is calculated as trivalent, with its 4f electrons held in the core, so their moment and levels are left out. Its PAW file is pslibrary's, regenerated with an added f projector that was set by agreement with VASP.", "The gap in r²SCAN is usually too narrow, but the 4f levels that are left out, above all Pr's and Tb's, can really lie inside a wide gap, and make the real one narrower still."], "caution": "Some of these results are doubtful; see the notes after them.", "values": {"energy_to_exchange_two_nearby_atoms_eV": 3.61}, "structure": {"cell": {"a": 3.786, "c": 6.583}, "sites": [["Dy", "2d", "1/3", "2/3", 0.283], ["O", "2d", "1/3", "2/3", 0.6289], ["S", "1a", 0, 0, 0]], "relaxed_in": "r²SCAN", "starting_structure": "a calculated one from the Materials Project"}, "ground_state": {"method": "r²SCAN", "program": "our DFT code", "energy_above_hull_meV_per_atom": 0, "magnetic_order_without_4f_moments": "none"}, "notes_on_the_results": {"notes": ["The pair is O–S (3.28 Å), whose exchange takes 3.61 eV.", "The mean distance to the atoms that were nearest to each site goes from 2.27 to 2.54 Å with S on O's site (4 Dy) and from 2.87 to 2.90 Å with O on S's site (6 Dy, which end at 2.27 to 3.60 Å). Those atoms are each site's nearest before the swap, and needn't be so afterwards. The distances that shorten by 0.4 Å or more, to under 3.6 Å, are 3 Dy–O from 2.87 to 2.29 Å and 3 O–O from 3.28 to 2.83 Å. One O atom moves by 0.7 Å.", "The crystal's gap in r²SCAN is 3.38 eV, and the swap leaves no level deep in it, and no free electrons or holes.", "A learned potential (PET-OMat) gave DFT its first guess, and found no other low minimum by pushing the atoms around this pair, leaving aside any in which it goes back. The relaxation kept any symmetry that the pair has, which may be all that stops its atoms from going back.", "The remaining notes are on the crystal's structure and ground state.", "Learned potentials relaxed some other structures of this formula and put them higher, and DFT didn't calculate them, so one may still be lower."]}, "run_times": {"this_property": ["The learned potential PET-OMat, relaxations of a supercell with an antisite pair (60 atoms, 1 defect position): 43 s on 16 vCPUs (AMD EPYC).", "Our DFT code, r²SCAN relaxation in a fixed cell, 2 runs (60 atoms, 9 k-points, 4 steps): 28 to 37 s each on 16 vCPUs (AMD EPYC).", "Our DFT code, r²SCAN single point, 3 runs (60 atoms): from 27 s (9 k-points, spin-polarised) to 1.8 min (3×3×3 k-mesh) on 16 vCPUs, summing to 2.8 min.", "Our DFT code, r²SCAN single point, 2 runs (5 atoms): 5 s (108 k-points) and 7 s (324 k-points) on 4 vCPUs (AMD EPYC).", "Together these used 74 vCPU-minutes.", "Its runs, timed or not, include those on the perfect crystal."]}}